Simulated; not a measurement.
{"formula": "Y4ScTe5", "space_group": "I4/mmm", "property": "plasma frequency and Fermi velocity", "method": {"name": "r²SCAN+rVV10", "program": "The DFT code and BoltzTraP2 26.3.1", "known_error": "In our tests on 28 metals, its plasma frequencies missed the measured ones by 13% in the median and were mostly too high, most of all in the magnets Fe and FeSn, at 1.7 and 2.6 times the measured."}, "notes": ["BoltzTraP2 interpolated the bands from 106 irreducible k-points. The sums over the Fermi surface are at 300 K, without spin–orbit coupling. The plasma frequency is Drude's, unscreened. All electrons are taken to have one mean free path λ, which isn't calculated. Correlations that make electrons heavier are left out."], "values": {"plasma_frequency_eV": 3.54, "rms_fermi_velocity_1e5_m_per_s": 5.56, "resistivity_times_mean_free_path_1e-16_ohm_m2": 23.1, "lowest_plasma_frequency_eV": 1.29, "highest_plasma_frequency_eV": 4.23, "resistivity_times_mean_free_path_along_best_axis_1e-16_ohm_m2": 16.3, "resistivity_times_mean_free_path_along_worst_axis_1e-16_ohm_m2": 140}, "structure": {"cell": {"a": 4.246, "c": 31.292}, "sites": [["Y", "4e", 0, 0, 0.1878], ["Y", "4e", 0, 0, 0.3928], ["Sc", "2a", 0, 0, 0], ["Te", "2b", 0, 0, 0.5], ["Te", "4e", 0, 0, 0.0912], ["Te", "4e", 0, 0, 0.293]], "relaxed_in": "r²SCAN+rVV10", "starting_structure": "a calculated one from the Alexandria database"}, "ground_state": {"method": "r²SCAN+rVV10", "program": "dft", "energy_above_hull_meV_per_atom": 46, "magnetic_order": "none"}, "notes_on_the_results": {"notes": ["The plasma frequency is 4.23 eV in the ab plane and 1.29 along c, with a root mean square of 3.54. On their own k-mesh, these sums have 0.44 states per eV and atom at the Fermi level.", "The resistivity times λ is 16.3 × 10⁻¹⁶ Ω m² in the ab plane and 140 along c, with a harmonic mean of 23.1."]}, "run_times": {"this_property": ["r²SCAN+rVV10 single point with band energies, 3 runs (10 atoms, 243 k-points): from 8 s (bands at 35 k-points) to 25 s (bands at 320 k-points) on 16 vCPUs (AMD EPYC), summing to 45 s.", "BoltzTraP2, band interpolation and Boltzmann transport, 2 runs (10 atoms, 9 bands): 4 s (35 irreducible k-points) and 4 s (106 irreducible k-points) on 4 vCPUs (AMD EPYC).", "Together these used 13 vCPU-minutes."]}}